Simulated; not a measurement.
{"formula": "Ag3ZnGa7", "space_group": "C2/m", "property": "relaxed structure and formation energy", "method": {"name": "r²SCAN", "program": "dft", "known_error": "On alloys and other crystals with few anions or none in our tests, it missed measured formation enthalpies by 0.05 eV per atom and volumes by 1.5% on average. Its competing phases and elements may have used any of our builds. Put on one zero, their energies agreed within 0.13 meV per atom in nine of ten, but about one magnetic run in fifty ended in another state."}, "notes": ["A learned potential took the relaxation's first steps, and DFT finished it. No distortion of lower symmetry was looked for, except any that an order of spins or orbitals brings, so the crystal may be unstable against one.", "The hull is built from a list of measured and predicted phases of these elements, in the same method. Most of those were relaxed by a learned potential and then loosely by DFT, which in a few left the potential's cell as it was.", "In our tests the cohesive energies of 22 transition metals missed by 0.4 eV per atom on average, and a compound carries its elements' errors in proportion.", "The states at the Fermi level are averaged over about 0.1 eV.", "A label such as Ag1 counts that element's sites, in the structure's order.", "The formation energy is relative to fcc Ag, hcp Zn and α-Ga.", "Our list of phases has no other structure of this formula, so none was compared."], "values": {"formation_energy_eV_per_atom": 0.107, "energy_above_hull_meV_per_atom": 123, "cohesive_energy_eV_per_atom": 2.62, "band_gap_eV": 0.0, "states_at_fermi_level_per_eV_per_atom": 0.31, "unenhanced_sommerfeld_coefficient_mJ_per_K2_per_mol_of_atoms": 0.74, "density_g_per_cm3": 7.21, "volume_Å3_per_atom": 18.37, "magnetic_order": "none", "dimensions_of_bonding": 3, "is_polar": false, "nearest_neighbours_Å": {"Zn–Ga": 2.43, "Ag–Ga": 2.51, "Ga–Ga": 2.56}, "neighbours": {"Ag1": "6 Ga (2 at 2.51 and 4 at 2.68 Å) and 4 Ag at 3.10 Å", "Ag2": "7 Ga at 2.78 to 2.94 Å and 3 Ag (1 at 2.86 and 2 at 3.10 Å)", "Zn": "8 Ga (2 at 2.43, 4 at 2.70 and 2 at 2.76 Å)", "Ga1": "2 Zn at 2.76 Å, 2 Ag at 2.78 Å and 2 Ga at 2.85 Å", "Ga2": "1 Zn at 2.43 Å, 3 Ag (1 at 2.51 and 2 at 2.94 Å) and 5 Ga (2 at 2.63, 2 at 2.80 and 1 at 2.85 Å)", "Ga3": "3 Ga (1 at 2.56, 1 at 2.63 and 1 at 2.80 Å), 3 Ag (1 at 2.68, 1 at 2.84 and 1 at 2.88 Å) and 1 Zn at 2.70 Å"}, "shortest_distances_of_other_pairs_Å": {"Ag–Zn": 3.91}, "lowest_mixture_of_other_formulas": [{"formula": "Ga", "share_of_atoms": 0.574}, {"formula": "Ag4ZnGa", "space_group": "Pnma", "share_of_atoms": 0.372, "formation_energy_eV_per_atom": -0.036, "structure_is_from": "Alexandria"}, {"formula": "Ag6Zn7", "space_group": "R-3m", "share_of_atoms": 0.054, "formation_energy_eV_per_atom": -0.052, "structure_is_from": "Alexandria"}], "energy_above_that_mixture_meV_per_atom": 123}, "structure": {"cell": {"a": 9.859, "b": 8.408, "c": 5.513, "beta": 117.82}, "sites": [["Ag", "2a", 0, 0, 0], ["Ag", "4h", 0, 0.1698, 0.5], ["Zn", "2b", 0, 0.5, 0], ["Ga", "2d", 0, 0.5, 0.5], ["Ga", "4i", 0.2447, 0, 0.9629], ["Ga", "8j", 0.1843, 0.2484, 0.2377]], "relaxed_in": "r²SCAN", "before_relaxation": {"source": "a calculated one from the Alexandria database", "space_group": "C2/m", "cell": {"a": 9.966, "b": 8.714, "c": 5.543, "beta": 118.93}, "sites": [["Ag", "2a", 0, 0, 0], ["Ag", "4h", 0, 0.1715, 0.5], ["Zn", "2b", 0, 0.5, 0], ["Ga", "2d", 0, 0.5, 0.5], ["Ga", "4i", 0.2401, 0, 0.9482], ["Ga", "8j", 0.1795, 0.2482, 0.2295]]}}, "notes_on_the_results": {"notes": ["No lower state came from starting with parallel spins."]}, "run_times": {"relaxation_and_ground_state": ["The learned potential PET-MAD, first guess at the structure, which DFT may not use (11 atoms): 12 s on 4 vCPUs (AMD EPYC).", "r²SCAN single point, 2 runs (11 atoms): 9 s (45 k-points, spin-polarised) and 9 s (175 k-points, light settings) on 4 vCPUs (AMD EPYC).", "r²SCAN single point, 3 runs (11 atoms): from 6 s (175 k-points, spin-polarised, light settings) to 8 s (432 k-points) on 16 vCPUs (AMD EPYC), summing to 20 s.", "r²SCAN relaxation, 2 runs (11 atoms, 7 steps): 19 s (432 k-points) and 20 s (180 k-points) on 16 vCPUs.", "r²SCAN single point with band energies (11 atoms, 224 k-points, bands at 276 k-points): 45 s on 16 vCPUs (Intel Xeon).", "Together these used 30 vCPU-minutes."]}}